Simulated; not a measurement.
{"formula": "Ca3Mn3N5", "space_group": "P-1", "property": "band gap", "method": {"name": "HSE06, without phonons or spin–orbit coupling", "program": "dft", "known_error": "In our tests on 44 magnetic insulators of 3d metals, HSE06 missed the measured gap, mostly an edge of absorption, by 0.7 eV on average, and was usually too wide."}, "notes": ["Whether the gap is direct is judged in the zone of the magnetic cell, which is twice as large as the crystal's primitive cell and folds its bands.", "HSE06 can hold up moments and open a false gap in a compound that is really a metal, as many with one d electron or a mixed valence are.", "The remaining notes are on the crystal's structure and ground state.", "r²SCAN can choose the wrong magnetic order, or give one to a crystal that really has none."], "caution": "The crystal's structure or ground state is in some doubt; see the notes after the results.", "structure": {"cell": {"a": 5.728, "b": 6.802, "c": 8.322, "alpha": 106.87, "beta": 106.35, "gamma": 93.78}, "sites": [["Ca", "2i", 0.1457, 0.1793, 0.2002], ["Ca", "2i", 0.1651, 0.3735, 0.8798], ["Ca", "2i", 0.3047, 0.9062, 0.5935], ["Mn", "2i", 0.2042, 0.4521, 0.5691], ["Mn", "2i", 0.3839, 0.6374, 0.2783], ["Mn", "2i", 0.4022, 0.8206, 0.9699], ["N", "2i", 0.1085, 0.553, 0.373], ["N", "2i", 0.2085, 0.7251, 0.0734], ["N", "2i", 0.279, 0.0278, 0.8917], ["N", "2i", 0.3371, 0.2019, 0.5029], ["N", "2i", 0.4488, 0.6075, 0.7992]], "relaxed_in": "r²SCAN", "starting_structure": "a calculated one from the Materials Project"}, "values": {"band_gap_eV": 1.29, "gap_type": "indirect", "least_direct_gap_eV": 1.35}, "ground_state": {"method": "r²SCAN", "program": "dft", "energy_above_hull_meV_per_atom": 47, "band_gap_eV": 0.25, "magnetic_order": "antiferromagnetic"}, "notes_on_the_results": {"notes": ["The remaining notes are on the crystal's structure and ground state.", "Calculated moments can open a gap as narrow as this crystal's in one that is really a metal, as r²SCAN's do in TaSe₂, though a real gap may also be wider."]}, "run_times": {"this_property": ["HSE06 single point with band energies (44 atoms, 18 k-points, bands at 9 k-points, spin-polarised): 3.1 min on 32 vCPUs (AMD EPYC)."]}}